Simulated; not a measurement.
{"formula": "HgPdP2O7", "space_group": "C2/c", "property": "electric field gradients and quadrupole couplings", "method": {"name": "r²SCAN", "program": "dft", "known_error": "These runs use's own PAW data, which differ from the ground state's."}, "notes": ["The gradients are for atoms at rest. Vzz is the tensor's principal value of largest size. A coupling is the size of eQVzz/h, for the isotope's tabulated quadrupole moment Q (Stone, IAEA, INDC(NDS)-0833, 2021). A site's number counts its element's sites in the structure's order.", "Spin–orbit coupling is left out, which can move the gradients at and beside Hg. In our tests it moved some heavy elements' by next to nothing, and Bi's in Bi₂Se₃ by over half.", "We haven't compared a gradient at Hg with measurement, so the known error doesn't cover it.", "The remaining notes are on the crystal's structure and ground state.", "In our tests on compounds of Rh, Ir, Pd, Pt or Au with oxygen or a halogen, the gap in r²SCAN was typically 30 to 50% narrower than HSE06's, which may itself be too wide."], "caution": "Some of these results are doubtful; see the notes after them.", "structure": {"cell": {"a": 14.308, "b": 4.903, "c": 8.886, "beta": 101.24}, "sites": [["Hg", "4c", 0.25, 0.25, 0], ["Pd", "4a", 0, 0, 0], ["P", "8f", 0.1011, 0.3649, 0.2761], ["O", "4e", 0, 0.5208, 0.25], ["O", "8f", 0.1047, 0.2212, 0.1247], ["O", "8f", 0.1069, 0.178, 0.4143], ["O", "8f", 0.1782, 0.4181, 0.7976]], "relaxed_in": "r²SCAN", "starting_structure": "a calculated one from the Materials Project"}, "values": {"sites": {"Hg": {"Vzz_1e21_V_per_m2": -49.0, "asymmetry": 0.8, "Vzz_axis": "towards a neighbouring O", "isotope": "201Hg", "quadrupole_coupling_size_MHz": 459, "highest_NQR_line_MHz": 253}, "Pd": {"Vzz_1e21_V_per_m2": null}, "P": {"Vzz_1e21_V_per_m2": 5.45, "asymmetry": 0.09}, "O1": {"Vzz_1e21_V_per_m2": 12.2, "asymmetry": 0.69, "isotope": "17O", "quadrupole_coupling_size_MHz": 7.57, "highest_NQR_line_MHz": 2.11}, "O2": {"Vzz_1e21_V_per_m2": 9.6, "asymmetry": 0.97, "isotope": "17O", "quadrupole_coupling_size_MHz": 5.94, "highest_NQR_line_MHz": 1.58}, "O3": {"Vzz_1e21_V_per_m2": 10.0, "asymmetry": 0.66, "isotope": "17O", "quadrupole_coupling_size_MHz": 6.21, "highest_NQR_line_MHz": 1.74}, "O4": {"Vzz_1e21_V_per_m2": 10.8, "asymmetry": 0.53, "isotope": "17O", "quadrupole_coupling_size_MHz": 6.66, "highest_NQR_line_MHz": 1.9}}}, "ground_state": {"method": "r²SCAN", "program": "dft", "energy_above_hull_meV_per_atom": 0, "magnetic_order": "none"}, "notes_on_the_results": {"notes": ["In 10²¹ V/m², Vzz comes out as −27.5 (asymmetry 0.05) at Pd. That isn't given as a value, since it's what is left of large parts that cancel, on which our codes have disagreed.", "Where the asymmetry is near 1, Vzz's sign and axis say little."]}, "run_times": {"this_property": ["r²SCAN single point with electric field gradients (22 atoms, 120 k-points): 39 s on 4 vCPUs (Intel Xeon)."]}}